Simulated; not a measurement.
{"formula": "Sr3Ga2Al3", "space_group": "P6_3/mmc", "property": "optical response and colour of a metal", "method": {"name": "r²SCAN", "program": "dft", "known_error": "In our tests on 21 metals, its reflectance near 633 nm missed the measured one by 4 percentage points in the median, but by 19 to 28 in copper, TiN and AuAl₂, and in an earlier test by 38 in VN."}, "notes": ["The spectrum is that of independent particles, without local fields or spin–orbit coupling. The free electrons' damping isn't calculated, but taken as 0.1 eV. The transitions between bands are smeared by 0.1 eV, and their lifetimes, which would smooth peaks and dips, are left out.", "A reflectance is a flat surface's at normal incidence, and the colour is that of its mirror reflection in daylight. They and ε are means over polarisations. The film is free-standing and has that mean ε, and the sunlight is AM1.5G. The sphere is far smaller than the wavelength, and a value for a range is a mean over photon energy. The dip is the lowest clear local minimum from 390 to 750 nm, and its place is only rough.", "The lowest plasmon is taken as the first energy at which ε₁ rises through zero with an ε₂ under 2, or under 5 if that zero is sharp. The strongest peak of energy loss can lie far higher. Over 8 eV ε₁ often grazes zero, so the plasmon can be many eV wide, and another zero could have counted. Its energy hasn't been tested against measurement."], "structure": {"cell": {"a": 5.719, "c": 14.356}, "sites": [["Sr", "2a", 0, 0, 0], ["Sr", "4f", "1/3", "2/3", 0.1219], ["Ga", "4f", "1/3", "2/3", 0.6045], ["Al", "6h", 0.8371, 0.6742, 0.25]], "relaxed_in": "r²SCAN", "starting_structure": "a calculated one, made by putting other elements into a structure from the Materials Project or the Crystallography Open Database and relaxing it with the learned potential PET-OMat"}, "values": {"unscreened_plasma_energy_of_free_electrons_eV": 3.1, "least_unscreened_plasma_energy_over_polarisations_eV": 2.81, "polarisation_of_plasmon_and_onset": "across c", "lowest_plasmon_eV": 12.03, "interband_onset_eV": null, "reflectance_percent": {"450 nm": 51, "550 nm": 55, "633 nm": 54, "650 nm": 52}, "permittivity_at_633_nm": {"ε1": 3.0, "ε2": 23}, "dip_in_reflectance": {"wavelength_nm": 690, "reflectance_percent": 51}, "interband_ε2": {"0.5 eV": 37, "0.75 eV": 22, "1 eV": 27, "1.25 eV": 27, "1.5 eV": 24, "2 eV": 23, "3 eV": 12, "5 eV": 5.9}, "colour_CIELAB": {"L*": 79, "a*": -1, "b*": 3, "C*": 3}, "sunlight_absorbed_by_an_opaque_piece_percent": 45, "daylight_through_a_10_nm_film_percent": 23, "width_of_hyperbolic_range_eV": 0.0, "absorption_of_a_small_sphere_in_water_um2_per_um3": {"400 to 700 nm": 16, "700 to 1350 nm": 5.3}, "mean_interband_ε2_from_800_to_2500_nm": 26}, "ground_state": {"method": "r²SCAN", "program": "dft", "energy_above_hull_meV_per_atom": 0, "magnetic_order": "none"}, "notes_on_the_results": {"notes": ["The free electrons' plasma energy is 3.10 eV (3.2 across c and 2.8 along c). The plasmon is given for light polarised across c, where the crystal conducts best. That polarisation's ε₁ first rises through zero at 0.76 eV, but with an ε₂ of 26 that is too damped to count as a plasmon. The lowest zero that is sharp, or has little loss, is the plasmon at 12.03 eV.", "Up to 8 eV, the mean ε₂ of the transitions between bands has a local peak of 29 at 1.1 eV. For light polarised across c, the ε₂ of the transitions between bands is already over 1 at 0.3 eV, the lowest energy that is looked at, so no onset is given. A clear window, in which it stays under 1 just above the plasmon, is looked for only where the plasmon lies under 5 eV.", "At 633 nm, depending on the polarisation, it reflects 52% across c and 57% along c, a contrast of 4 points by the unrounded values.", "The absorption of a small sphere of it in water has no strong, clear peak between 0.5 and 5 eV, but rises to 81 μm² per μm³ by 5 eV. The sphere's plasmon needs ε₁ near −3.5 and a small ε₂.", "From 0.59 eV to 0.75 eV, ε₁ is negative for one polarisation and positive for another, and that is the widest of several such stretches. But to count as hyperbolic it has to be larger in size than ε₂ in both, and no such range is 0.05 eV wide. Within that stretch it comes nearest at 0.65 eV, where ε is −10 + 31i across c and 5.9 + 20i along c."]}, "run_times": {"this_property": ["r²SCAN single point with independent-particle optics (16 atoms, 192 k-points, 208 bands, k·p interpolation between the k-points): 1.8 min on 4 vCPUs (AMD EPYC)."]}}